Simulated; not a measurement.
{"formula": "Ag2BiAlS4", "space_group": "Pmn2_1", "property": "refractive index and optical absorption", "method": {"name": "r²SCAN by independent particles, moved to HSE06's gap, without excitons, local fields, phonons or spin–orbit coupling", "program": "dft", "known_error": "In our tests on 54 crystals with direct gaps over 1.2 eV, it missed the refractive index measured below the gap by 3% on average, while Abbe numbers were about a quarter too high, and absorption near the edge was often only half the measured."}, "notes": ["If p, d or f levels of Bi form a band edge, spin–orbit coupling mixes them, which can brighten a weak or forbidden transition, though not one that parity forbids, and can shrink the spread between polarisations.", "The onsets share the error of HSE06's gap. In our tests on 56 compounds of Tl, Pb or Bi, HSE06 without spin–orbit coupling missed the measured gap by 0.5 eV on average, and was usually too wide.", "Coordinates of k are in the reciprocal axes of the conventional cell.", "The remaining notes are on the crystal's structure and ground state.", "r²SCAN puts Cu's and Ag's filled d levels too high, so such a compound's gap is typically 0.6 to 1.1 eV too narrow, and can close.", "With spin–orbit coupling a gap in r²SCAN is usually too narrow, so it needn't be nearer the real one than the gap without."], "caution": "Some of these results are doubtful; see the notes after them.", "values": {"refractive_index_at_long_wavelengths": 2.59, "electronic_permittivity": 6.69, "refractive_index_at_589_nm": 2.86, "refractive_index_at_589_nm_by_polarisation": {"along a": 3.1, "along b": 2.64, "along c": 2.83}, "birefringence_at_long_wavelengths": 0.293, "birefringence_at_589_nm": 0.46, "abbe_number": null, "onset_of_direct_absorption_at_1_per_μm_eV": 2.44, "onset_above_band_gap_eV": 0.46, "onset_of_direct_absorption_at_10_per_μm_eV": 2.93, "direct_absorption_at_589_nm_per_μm": 0, "efficiency_of_an_ideal_solar_cell_0.5_μm_thick_by_direct_absorption_percent": 11.1}, "structure": {"cell": {"a": 8.925, "b": 6.715, "c": 6.375}, "sites": [["Ag", "4b", 0.2522, 0.1902, 0], ["Bi", "2a", 0, 0.2893, 0.4774], ["Al", "2a", 0, 0.6643, 0.9981], ["S", "2a", 0, 0.3439, 0.8862], ["S", "2a", 0, 0.6601, 0.3584], ["S", "4b", 0.2065, 0.8218, 0.8936]], "relaxed_in": "r²SCAN", "starting_structure": "a calculated one from the Alexandria database"}, "ground_state": {"method": "r²SCAN", "program": "dft", "energy_above_hull_meV_per_atom": 56, "magnetic_order": "none"}, "notes_on_the_results": {"notes": ["Every transition is moved up by 0.62 eV, which makes the least direct gap 2.27 eV, as in HSE06. The band gap in HSE06 is 1.98 eV, and without phonons nothing is absorbed between the two.", "The transition across r²SCAN's least direct gap, at a point near k = (0.01, 0.5, 0.41), is forbidden or nearly so: its Kane energy 2|p|²/m is under 0.01 eV. The first transition at that point whose mean Kane energy is 1 eV or more lies 1.91 eV higher.", "Some polarisation reaches 1 per μm at 2.39 eV, and at 2.60 eV all of them do, a spread of 0.21 eV. By axis, it is first reached at 2.39 eV along a, 2.60 eV along b and 2.56 eV along c.", "Up to 9 eV, the mean ε₂, smoothed, has peaks of 8.3 at 3.8 eV, 7.5 at 5.8 eV and 7.2 at 6.9 eV.", "The mean index rises by 0.3715 from 656 to 486 nm, for an Abbe number of 5.0, which doesn't count, since the crystal absorbs at or near those wavelengths.", "Sunlight (AM1.5G) offers 15.1 mA/cm² above the band gap of 1.98 eV, of which a film 500 nm thick on a mirror, with no reflection at its front, absorbs 7.3 by direct transitions. With only the radiative loss of a perfect absorber with that gap, a film's efficiency would be 11.1%.", "Spin–orbit coupling, which is left out, narrows the least direct gap by 0.46 eV, and may move the onsets by as much. The absorption at 589 nm could then be much stronger. A solar cell's efficiency could be far from this one."]}, "run_times": {"this_property": ["HSE06 single point with band energies (16 atoms, 54 k-points, bands at 9 k-points): 1.8 min on 16 vCPUs (AMD EPYC).", "r²SCAN single point with independent-particle optics, 2 runs (16 atoms, 54 k-points): 46 s (1 k-point for the optics, 28 empty bands) and 12 min (71 empty bands) on 4 vCPUs (AMD EPYC).", "Together these used 77 vCPU-minutes."]}}